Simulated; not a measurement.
{"formula": "Ti3SnO8", "space_group": "P2", "property": "phonon spectrum", "method": {"name": "harmonic phonons by finite displacements in r²SCAN", "program": "The DFT code for the forces and phonopy 4.13 for the interpolation, with our own scripts for the force constants and sums", "known_error": "In our tests of r²SCAN on insulators without moments, the highest optical frequency at Γ, without any longitudinal shift, was typically 1.3% from the measured one (91 crystals) and the entropy at 298 K 1.2% (62), with nine in ten within about 6 and 4%, but one soft polar mode was 30% too low."}, "notes": ["The force constants are from frozen waves at 12 distinct wavevectors, on a superlattice that is at least 11 Å across.", "The LO–TO splitting is from Born charges and ε∞ found by perturbation theory with r²SCAN.", "The optical frequencies at Γ are without the shift of the longitudinal modes.", "The sums over the modes are given whether or not the crystal survives to each temperature, and leave out anharmonicity and thermal expansion.", "An instability between the calculated wavevectors could be missed, as could a weak one to a uniform strain.", "The Debye temperature is that of a Debye spectrum with the same mean frequency, and can lie far from the usual one, which rests on the sound waves.", "The dispersion's lines are in the reciprocal axes of the conventional cell, and run from Γ up to the wave that doubles the primitive cell. A point with * is interpolated, which is least sure for the lowest branches, and can make a real mode imaginary. At ζ = 0 the longitudinal modes have their shift for that direction.", "Wavevectors q are in the reciprocal axes of the conventional cell.", "The values leave out spin–orbit coupling.", "The remaining notes are on the crystal's structure and ground state.", "The gap in r²SCAN is typically 20 to 30% too narrow, by our tests."], "structure": {"cell": {"a": 4.599, "b": 5.589, "c": 4.97, "beta": 90.49}, "sites": [["Ti", "1a", 0, 0, 0], ["Ti", "1b", 0, 0.658, 0.5], ["Ti", "1c", 0.5, 0.5131, 0], ["Sn", "1d", 0.5, 0.1578, 0.5], ["O", "2e", 0.2188, 0.9296, 0.6772], ["O", "2e", 0.2324, 0.7054, 0.175], ["O", "2e", 0.2651, 0.2091, 0.155], ["O", "2e", 0.2694, 0.4453, 0.6739]], "relaxed_in": "r²SCAN", "starting_structure": "a calculated one from the Alexandria database"}, "values": {"has_imaginary_modes": false, "highest_frequency_cm-1": 827, "optical_frequencies_at_gamma_cm-1": [135, 167, 168, 194, 221, 233, 254, 281, 284, 293, 309, 318, 329, 338, 355, 372, 396, 417, 424, 435, 458, 467, 478, 495, 495, 518, 521, 602, 639, 645, 659, 703, 804], "highest_longitudinal_frequency_at_gamma_cm-1": 827, "frequencies_at_zone_boundary_cm-1": {"q = (0, 1/2, 0)": [83, 98, 124, 138, 185, 199, 221, 223, 240, 267, 276, 281, 295, 312, 326, 334, 348, 362, 405, 407, 407, 420, 445, 455, 466, 469, 489, 523, 527, 597, 636, 646, 649, 671, 793, 798], "q = (0, 0, 1/2)": [107, 124, 140, 142, 158, 204, 220, 224, 228, 237, 260, 272, 316, 328, 334, 339, 361, 377, 385, 391, 429, 431, 439, 454, 467, 478, 489, 502, 506, 554, 609, 623, 736, 737, 773, 791], "q = (1/2, 1/2, 0)": [107, 110, 149, 181, 203, 204, 243, 244, 254, 258, 265, 270, 303, 304, 306, 320, 361, 362, 374, 383, 424, 438, 454, 455, 472, 477, 478, 506, 530, 543, 620, 624, 668, 697, 795, 806], "q = (1/2, 0, 1/2)": [111, 116, 121, 127, 193, 206, 215, 216, 248, 277, 282, 290, 295, 307, 307, 329, 363, 370, 376, 385, 402, 403, 437, 461, 482, 495, 496, 500, 510, 543, 576, 588, 735, 745, 767, 775], "q = (1/2, 1/2, 1/2)": [122, 129, 140, 141, 161, 189, 197, 202, 250, 278, 282, 295, 301, 309, 313, 327, 360, 378, 387, 402, 412, 426, 443, 456, 458, 479, 497, 506, 532, 548, 589, 592, 714, 718, 769, 771], "q = (1/2, 0, 0)": [124, 140, 147, 150, 197, 220, 231, 235, 251, 254, 266, 287, 298, 302, 307, 318, 345, 357, 391, 395, 407, 409, 451, 464, 490, 491, 498, 515, 520, 529, 578, 586, 708, 734, 810, 822], "q = (0, 1/2, 1/2)": [136, 144, 151, 151, 183, 212, 225, 237, 264, 265, 269, 285, 292, 315, 319, 340, 362, 371, 380, 385, 415, 432, 443, 448, 475, 485, 490, 501, 523, 542, 594, 605, 750, 750, 762, 776]}, "dispersion_cm-1": {"(ζ, 0, 0)": {"ζ = 0": [0, 0, 0, 150, 168, 174, 220, 224, 246, 274, 281, 287, 307, 309, 317, 329, 338, 355, 390, 417, 424, 435, 448, 466, 467, 483, 495, 512, 518, 602, 639, 644, 655, 703, 804, 827], "ζ = 1/4*": [69, 83, 131, 165, 167, 199, 220, 226, 238, 272, 282, 287, 298, 302, 313, 327, 339, 355, 390, 405, 410, 425, 439, 473, 478, 492, 498, 504, 522, 579, 594, 612, 690, 723, 806, 823], "ζ = 1/2": [124, 140, 147, 150, 197, 220, 231, 235, 251, 254, 266, 287, 298, 302, 307, 318, 345, 357, 391, 395, 407, 409, 451, 464, 490, 491, 498, 515, 520, 529, 578, 586, 708, 734, 810, 822]}, "(0, ζ, 0)": {"ζ = 0": [0, 0, 0, 135, 167, 170, 194, 221, 233, 254, 284, 289, 293, 311, 319, 338, 355, 372, 396, 397, 418, 428, 435, 458, 478, 495, 495, 517, 521, 602, 635, 645, 659, 666, 788, 804], "ζ = 1/4*": [56, 61, 114, 131, 157, 191, 195, 221, 254, 268, 273, 293, 296, 303, 322, 340, 345, 366, 398, 401, 419, 425, 437, 454, 471, 487, 492, 518, 525, 600, 641, 641, 654, 668, 790, 802], "ζ = 1/2": [83, 98, 124, 138, 185, 199, 221, 223, 240, 267, 276, 281, 295, 312, 326, 334, 348, 362, 405, 407, 407, 420, 445, 455, 466, 469, 489, 523, 527, 597, 636, 646, 649, 671, 793, 798]}, "(0, 0, ζ)": {"ζ = 0": [0, 0, 0, 135, 168, 174, 200, 227, 239, 280, 281, 290, 309, 317, 329, 337, 347, 355, 380, 417, 424, 434, 446, 467, 477, 484, 495, 511, 518, 602, 633, 639, 647, 703, 802, 804], "ζ = 1/4*": [69, 78, 130, 160, 181, 183, 199, 215, 230, 241, 250, 281, 305, 324, 332, 348, 359, 373, 391, 401, 421, 429, 456, 462, 473, 476, 490, 499, 519, 573, 608, 632, 698, 726, 787, 802], "ζ = 1/2": [107, 124, 140, 142, 158, 204, 220, 224, 228, 237, 260, 272, 316, 328, 334, 339, 361, 377, 385, 391, 429, 431, 439, 454, 467, 478, 489, 502, 506, 554, 609, 623, 736, 737, 773, 791]}}, "density_of_states": {"bin_width_cm-1": 50, "percent_of_modes": [0, 2, 7, 6, 9, 10, 10, 10, 9, 11, 7, 4, 3, 2, 4, 4, 1]}, "mean_frequency_cm-1": 393, "mean_frequency_by_element_cm-1": {"Ti": 303, "Sn": 204, "O": 450}, "debye_temperature_of_the_mean_frequency_K": 754, "widest_gap_cm-1": 0, "zero_point_energy_meV_per_atom": 73.1, "vibrational_free_energy_meV_per_atom": {"50 K": 73, "100 K": 72, "200 K": 66, "298 K": 53, "600 K": -22, "1000 K": -176}, "vibrational_entropy_J_per_K_mol_atoms": {"50 K": 0.5, "100 K": 2.8, "200 K": 9.5, "298 K": 16.0, "600 K": 30.7, "1000 K": 42.7}, "isochoric_heat_capacity_J_per_K_mol_atoms": {"50 K": 1.5, "100 K": 5.8, "200 K": 13.9, "298 K": 18.3, "600 K": 22.9, "1000 K": 24.2}, "isochoric_specific_heat_at_298_K_J_per_g_K": 0.564, "mean_on_site_force_constant_N_per_m": {"Ti": 327, "Sn": 402, "O": 219}, "rms_displacement_along_one_axis_at_298_K_Å": {"Ti": 0.064, "Sn": 0.057, "O": 0.071}, "rms_displacement_along_one_axis_at_0_K_Å": {"Ti": 0.039, "Sn": 0.03, "O": 0.053}, "rms_displacement_by_axis_at_298_K_Å": {"Ti": {"a": 0.066, "b": 0.065, "c": 0.063}, "Sn": {"a": 0.057, "b": 0.059, "c": 0.055}, "O": {"a": 0.072, "b": 0.072, "c": 0.069}}}, "ground_state": {"method": "r²SCAN", "program": "dft", "energy_above_hull_meV_per_atom": 23, "magnetic_order": "none"}, "notes_on_the_results": {"notes": ["The zone's boundary is listed only where a wave doubles the cell. The softest mode there has 60% of its kinetic energy on Ti, 27% on Sn and 13% on O. Ti moves furthest.", "The spectrum has no gap wider than 6 cm⁻¹."]}, "run_times": {"this_property": ["r²SCAN single point, 41 runs (12 atoms, 128 k-points): 17 to 23 s each on 4 vCPUs (AMD EPYC), summing to 14 min.", "r²SCAN single point, 200 runs: from 10 s (24 atoms, 64 k-points) to 33 s (48 atoms, 32 k-points) on 16 vCPUs (AMD EPYC), summing to 55 min.", "r²SCAN DFPT permittivity and Born charges with their ground state (12 atoms, 72 k-points, further k-points of its own for the field's response): 10 s on 16 vCPUs (AMD EPYC).", "phonopy, phonon spectrum and thermal properties from given force constants (12 atoms): 12 s on 4 vCPUs (Intel Xeon).", "phonopy, phonon density of states from given force constants (12 atoms): 6 s on 4 vCPUs (Intel Xeon).", "phonopy, phonon dispersion from given force constants (12 atoms): 1 s on 4 vCPUs (Intel Xeon).", "Together these used 16 vCPU-hours."]}}